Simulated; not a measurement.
{"formula": "Ni0.25Pd0.75Si", "space_group": "Pnma", "property": "random alloy", "of": {"alloy": "Ni1-xPdxSi", "x": 0.75}, "method": {"name": "r²SCAN on a special quasirandom cell of 64 atoms, at 0 K and without the entropy of mixing", "program": "The DFT code, and icet 4.0 for the arrangement", "known_error": "We have no test on such alloys, and in our tests on six alloys of two metals, the mixing energy missed the measured or fitted one by 17 meV per atom on average, and by 48 in Cu–Au."}, "notes": ["Neither end member was found to have moments, and the cell was calculated without spin.", "The distances are means over each shared site's 10 nearest atoms.", "Our list of phases has no other structure of this formula, so none was compared."], "values": {"mixing_energy_meV_per_atom": 23.1, "interaction_parameter_eV_per_shared_site": 0.247, "formation_energy_eV_per_atom": -0.478, "density_g_per_cm3": 7.22, "volume_Å3_per_atom": 14.09, "volume_above_vegards_law_percent": 0.5, "mean_nearest_neighbour_distances_Å": {"Ni–Ni": 2.8, "Ni–Pd": 2.84, "Ni–Si": 2.4, "Pd–Pd": 2.86, "Pd–Si": 2.5}}, "structure": {"cell": {"a": 5.477, "b": 3.437, "c": 5.987}, "sites": [[{"Ni": 0.25, "Pd": 0.75}, "4c", 0.0035, 0.25, 0.191], ["Si", "4c", 0.1769, 0.25, 0.5752]], "relaxed_in": "r²SCAN", "starting_structure": "one between the relaxed NiSi and PdSi, both begun in the structure of NiSi, which is a measured one from the Crystallography Open Database"}, "ground_state": {"method": "r²SCAN", "program": "dft", "energy_above_hull_meV_per_atom": 38}, "notes_on_the_results": {"notes": ["Among measured and predicted phases the hull is of Pd2Si (P-62m), NiSi2 (Fm-3m) and Si, and lies 15 meV per atom below the end members in this structure, from which the mixing energy is taken.", "The mixing energy takes the end members on their usual meshes, and would be 22.3 meV per atom with them on the cell's own k-points. In our tests on small cells of metals, the k-points left errors of up to 4 meV per atom in the mixing energy.", "The structure is the supercell's average, in NiSi's symmetry, and the atoms lie up to 0.20 Å from its sites. A learned potential took the relaxation's first steps, and DFT finished it.", "The formation energy is relative to ferromagnetic fcc Ni, fcc Pd (ferromagnetic in r²SCAN, unlike the real metal; the moments lower it by about 10 meV per atom) and diamond Si."]}, "run_times": {"this_property": ["r²SCAN single point, 13 runs (8 atoms): from 5 s (350 k-points, light settings) to 52 s (960 k-points) on 4 vCPUs, summing to 5.9 min.", "r²SCAN single point (64 atoms, 120 k-points): 17 min on 16 vCPUs (AMD EPYC).", "r²SCAN relaxation, 3 runs: from 20 s (8 atoms, 320 k-points, 5 steps) to 38 min (64 atoms, 4×4×4 k-mesh, 6 steps) on 16 vCPUs, summing to 39 min.", "r²SCAN relaxation (8 atoms, 144 k-points, 5 steps): 26 s on 4 vCPUs (AMD EPYC).", "r²SCAN single point with band energies, 2 runs (8 atoms): 8 s (480 k-points, bands at 390 k-points) and 15 s (400 k-points, bands at 315 k-points) on 16 vCPUs.", "The learned potential PET-MAD, first guess at the structure, which DFT may not use (8 atoms): 11 s on 4 vCPUs (AMD EPYC).", "The learned potential PET-MAD, relaxations of the shaken end members, with the choice of their supercell (64 atoms): 36 s on 4 vCPUs (AMD EPYC).", "icet and the learned potential PET-MAD, search for a special quasirandom structure, and its relaxation to start DFT from (64 atoms): 41 s on 4 vCPUs (AMD EPYC).", "Together these used 16 vCPU-hours.", "Its runs, timed or not, include those on its pure end members."]}}